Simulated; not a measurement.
{"molecule": "Ti(CF3)Cl3", "what": "How trichloro(trifluoromethyl)titanium ionises, takes up an electron and breaks into ions, in the gas", "formula": "CCl3F3Ti", "ligands": {"CF3": "trifluoromethyl"}, "about": "Each species is calculated as one molecule in vacuum, in its lowest form found. Molecules are chosen to fill series, and some have never been made.", "series": ["The ions of M(CF3)Cl3, in the gas", "The ions of TiCl3X, in the gas", "The ions of Ti(CF3)₄₋ₙClₙ, in the gas", "Ions by the loss of CF3 from M(CF3)Cl3, in the gas", "Ions by the loss of X from TiCl3X, in the gas", "Ions by the loss of Cl from M(CF3)Cl3, in the gas", "Ions by the loss of Cl from TiCl3X, in the gas"], "method": {"program": "PySCF 2.15.1, with density fitting. Our own code converges most of its orbitals, by direct minimisation, moves the atoms, and does some of its sums in a faster order.", "structures": "Relaxed in ωB97X-D3(BJ) and def2-TZVP (def2-SVP on C and H past 12 atoms), with core potentials beyond Kr, and with diffuse s and p functions for an anion. Differences of its forces gave the harmonic vibrations. Hirshfeld's charges and spins rest on spherical, spin-restricted Hartree–Fock atoms in their ground configurations, with fractional fillings.", "search": "A neutral's shapes, conformers and spins were searched with the learned potential OrbMol-v2, and then with DFT. Each ion was relaxed in its likely spins, first in def2-SVP, from the neutral's structure, from forms that the potential proposed and, with up to 8 atoms, from stretched and bent ones. It's the lowest form that any start reached, even if its bonds changed. Other isomers weren't searched for, and may lie lower. For Ti(CF3)Cl3⁺, a low form with other bonds that the search had passed over was then tried in ωB97M-V. Whatever its spin, such a further form is given only if, with the shared terms, it's over 0.05 eV below the first in ωB97M-V, and below it in another functional too.", "energies": "Differences of single points on those structures, with all electrons and scalar relativity (X2C), in x2c-TZVPPall with diffuse s, p and d functions (on H, x2c-TZVPall with a diffuse s). Each electronic state is the lowest found in ωB97X-D3(BJ), and the other methods start from it. Open shells are unrestricted, and so is a singlet where that was found to lower it. The main method is ωB97M-V, whose VV10 term is added after convergence, and B2GP-PLYP is a double hybrid. Each species has the spin that is lowest in ωB97M-V, unless all three other functionals put another lower. PBE0, and r²SCAN more so, tend to spread a hole or an extra electron too widely, which makes such ions too stable. An anion counts only if it holds its electron, in ωB97M-V and at its own structure, since the energy of one that doesn't depends on the basis.", "shared_terms": "Every method's value includes the same spin–orbit shift, from two-component X2C with Boettger's screening, in a split-valence basis, with 30% exact and 70% non-collinear Slater exchange, whose spin part is scaled where a transition metal's spin would otherwise change. In tests that scaling itself lowered a state by up to 0.14 eV (2% of an ionisation energy), and which states had it isn't recorded. The shift can also miss much of a degenerate level's lowering, which matters most in small radicals of heavy metals. Adiabatic values and thresholds are for 0 K, with the same unscaled zero-point energies. Vertical ones have none. An affinity is positive where the anion lies below the neutral.", "neutrals_whose_search_was_refined_in_PBE0-D3(BJ)_in_dft": ["Ti(CF3)Cl3", "TiCl3", "CF3"]}, "checks_against_measurements": ["On 24 measured vertical ionisation energies of transition metals' compounds (d⁰ and d¹⁰ halides and oxides, metallocenes and two carbonyls), ωB97M-V is off by a mean of 0.22 eV (2.3%), which passes the limit of 5% that was set beforehand, as do its trends. It had no case like this one, so this counts as unchecked.", "On 23 measured adiabatic ionisation energies of transition metals' compounds (small oxides, carbonyls, Cp compounds and three monofluorides), ωB97M-V is off by a mean of 0.22 eV (2.9%), which passes the limit of 5% that was set beforehand, as do its trends. It had no case like this one, so this counts as unchecked.", "On 36 measured adiabatic electron affinities of transition metals' compounds (mostly oxides and carbonyls, with only two halides), ωB97M-V is off by a mean of 0.20 eV (9.8%), which passes the limit of 12% that was set beforehand, as do its trends. It had no case like this one, so this counts as unchecked.", "On 14 measured vertical detachment energies (two thirds of them of metal halides' closed-shell anions), ωB97M-V is off by a mean of 0.13 eV (2.7%), but that is too few to judge. It gave no value for 1 more. Its mean signed error is -2.0%, and its largest is 0.22 eV. Its differences between related molecules are 17% off, and 5 of the 5 that are clearly not zero have the right sign. The other methods' mean errors are PBE0-D3(BJ) 11.1% on 14, r²SCAN-D4 15.0% on 14, B2GP-PLYP-D3(BJ) 5.4% on 14, CCSD(T) 1.2% on 14.", "On 16 measured thresholds of dissociative ionisation (of halomethanes, three hydrides and three carbonyls), ωB97M-V is off by a mean of 0.25 eV (2.1%), which passes the limit of 3% that was set beforehand, as do its trends. It had no case like this one, so this counts as unchecked.", "Vertical affinities and the other thresholds have no check of their own."], "check_of_the_search": "120 of these molecules, of up to 25 atoms, were drawn at random and calculated again from other starts, with twice the search. Of 63 main-group ones, 59 kept their ionisation energies and adiabatic affinity within 0.05 eV (about 0.5% of an ionisation energy), and in 1 a value changed by over 0.2 eV or only one search found the ion. Of 57 with a transition metal, 54 kept their ionisation energies and adiabatic affinity within 0.05 eV (about 0.5% of an ionisation energy), and in none a value changed by over 0.2 eV or only one search found the ion.", "check_in_a_second_code": "Psi4 1.11 repeated ωB97M-V's single points for 56 small molecules drawn at random, from its own first guess and with no search for the electronic state. Of 99 adiabatic ionisation energies and affinities, 88 agree within 0.02 eV (about 0.2% of an ionisation energy, or 1% of an affinity), and 9 differ by over 0.1 eV. In 8 of those Psi4's total energies are the higher, as they would be if it stopped in a higher state. The median difference is 0.3 meV. ", "doubts": ["For 53 smaller compounds of Ti(IV), ωB97M-V's adiabatic affinities were a median 0.24 eV (14%) above CCSD(T)'s, its covalent bond energies 0.31 eV (8%) below, and its thresholds of attachment 0.37 eV (15%) below. The double hybrid's medians were within about 0.1 eV."], "ionisation": {"vertical_ionisation_energy": {"eV": {"ωB97M-V": 11.32, "PBE0-D3(BJ)": 11.12, "r²SCAN-D4": 10.84, "B2GP-PLYP-D3(BJ)": 11.13}, "agreement": "They agree on its sign, and span 0.48 eV (4% of ωB97M-V's).", "of_which_eV": {"spin–orbit": 0.0}}, "adiabatic_ionisation_energy": {"the_ion_is": "rearranged", "eV": {"ωB97M-V": 10.15, "PBE0-D3(BJ)": 10.1, "r²SCAN-D4": 9.98, "B2GP-PLYP-D3(BJ)": 10.16}, "agreement": "They agree on its sign, and span 0.18 eV (2% of ωB97M-V's).", "of_which_eV": {"zero-point": -0.02, "spin–orbit": 0.0}}, "the_ion's_relaxation_from_the_neutral's_structure_in_ωB97M-V_eV": -1.15, "the_orbital_that_is_emptied_in_ωB97M-V": {"percent_on": {"F 2p": 38, "Ti 3d": 24, "C 2p": 20, "C 2s": 9, "beyond the free atoms' filled and partly filled shells": 5}, "rms_radius_Å": 1.5, "without_that_electron_it_is_a": "doublet"}, "notes": ["Ti(CF3)Cl3⁺ has 1 stretched or broken C–F bond (2.88 Å) and 1 new Ti–F contact at a bonding distance (1.71 Å).", "A spectrum is unlikely to show the adiabatic value, since that form is so unlike the neutral, and a barrier may lie between them.", "In ωB97M-V a doublet form of Ti(CF3)Cl3⁺ with the neutral's bonds lies 0.13 eV higher at 0 K, and gives an ionisation energy of 10.29 eV."]}, "attachment": {"vertical_electron_affinity": {"eV": {"ωB97M-V": 2.68, "PBE0-D3(BJ)": 2.5, "r²SCAN-D4": 2.1, "B2GP-PLYP-D3(BJ)": 2.34}, "agreement": "They agree on its sign, and span 0.58 eV (22% of ωB97M-V's).", "of_which_eV": {"spin–orbit": 0.0}}, "adiabatic_electron_affinity": {"eV": {"ωB97M-V": 3.3, "PBE0-D3(BJ)": 3.05, "r²SCAN-D4": 2.69, "B2GP-PLYP-D3(BJ)": 2.92}, "agreement": "They agree on its sign, and span 0.61 eV (18% of ωB97M-V's).", "of_which_eV": {"zero-point": 0.05, "spin–orbit": 0.0}}, "anion's_vertical_detachment_energy": {"eV": {"ωB97M-V": 3.77, "PBE0-D3(BJ)": 3.52, "r²SCAN-D4": 3.04, "B2GP-PLYP-D3(BJ)": 3.35}, "agreement": "They agree on its sign, and span 0.73 eV (19% of ωB97M-V's).", "of_which_eV": {"spin–orbit": 0.0}}, "the_ion's_relaxation_from_the_neutral's_structure_in_ωB97M-V_eV": -0.57, "the_extra_electron's_orbital_in_the_relaxed_anion_in_ωB97M-V": {"percent_on": {"Ti 3d": 78, "Cl 3p": 14, "beyond the free atoms' filled and partly filled shells": 7}, "rms_radius_Å": 1.2, "without_that_electron_it_is_a": "singlet"}}, "breaking": {"a_threshold_is": "The least energy that an electron has to bring, for two parts at rest in their lowest forms. An ion can appear later than that, since no barrier or rate of breaking is calculated, and attachment happens only at the molecule's resonances, which aren't calculated either. A negative threshold means that the step gives out energy. To break a bond into neutrals or an ion pair, an electron usually has to excite the molecule first, which can take several eV more than the energy given. Only the breaks that are listed were calculated, and another, such as one within a ligand or the loss of H2 or HX, may need less.", "breaks": [{"parts": [{"species": "TiCl3", "name": "titanium trichloride", "spins": {"TiCl3": "doublet", "TiCl3⁺": "singlet", "TiCl3⁻": "triplet"}, "in_ωB97M-V_eV": {"adiabatic ionisation energy": 9.18, "adiabatic electron affinity": 2.18}}, {"species": "CF3", "name": "trifluoromethyl radical", "spins": {"CF3": "doublet", "CF3⁺": "singlet", "CF3⁻": "singlet"}, "in_ωB97M-V_eV": {"adiabatic ionisation energy": 8.91, "adiabatic electron affinity": 1.84}}], "thresholds": [{"bond dissociation energy at 0 K": "Ti(CF3)Cl3 → TiCl3 + CF3", "eV": {"ωB97M-V": 1.89, "PBE0-D3(BJ)": 1.85, "r²SCAN-D4": 2.11, "B2GP-PLYP-D3(BJ)": 2.09}, "agreement": "They agree on its sign, and span 0.26 eV (14% of ωB97M-V's).", "of_which_eV": {"zero-point": -0.05, "spin–orbit": 0.0}}, {"dissociative ionisation": "e⁻ + Ti(CF3)Cl3 → TiCl3⁺ + CF3 + 2 e⁻", "eV": {"ωB97M-V": 11.07, "PBE0-D3(BJ)": 10.82, "r²SCAN-D4": 10.78, "B2GP-PLYP-D3(BJ)": 10.85}, "agreement": "They agree on its sign, and span 0.29 eV (3% of ωB97M-V's).", "of_which_eV": {"zero-point": -0.03, "spin–orbit": 0.0}, "dissociation_energy_of_Ti(CF3)Cl3⁺_into_these_in_ωB97M-V_eV": 0.92}, {"dissociative ionisation": "e⁻ + Ti(CF3)Cl3 → TiCl3 + CF3⁺ + 2 e⁻", "eV": {"ωB97M-V": 10.8, "PBE0-D3(BJ)": 10.93, "r²SCAN-D4": 11.23, "B2GP-PLYP-D3(BJ)": 11.16}, "agreement": "They agree on its sign, and span 0.43 eV (4% of ωB97M-V's).", "of_which_eV": {"zero-point": 0.02, "spin–orbit": 0.0}, "dissociation_energy_of_Ti(CF3)Cl3⁺_into_these_in_ωB97M-V_eV": 0.65}, {"dissociative attachment": "e⁻ + Ti(CF3)Cl3 → TiCl3⁻ + CF3", "eV": {"ωB97M-V": -0.29, "PBE0-D3(BJ)": -0.19, "r²SCAN-D4": 0.27, "B2GP-PLYP-D3(BJ)": 0.09}, "agreement": "They disagree on its sign, and span 0.56 eV (193% of ωB97M-V's).", "of_which_eV": {"zero-point": -0.07, "spin–orbit": 0.0}, "dissociation_energy_of_Ti(CF3)Cl3⁻_into_these_in_ωB97M-V_eV": 3.01}, {"dissociative attachment": "e⁻ + Ti(CF3)Cl3 → TiCl3 + CF3⁻", "eV": {"ωB97M-V": 0.05, "PBE0-D3(BJ)": 0.35, "r²SCAN-D4": 0.61, "B2GP-PLYP-D3(BJ)": 0.44}, "agreement": "They leave its sign open, as one is within 0.05 eV of zero, and span 0.56 eV.", "of_which_eV": {"zero-point": -0.13, "spin–orbit": 0.0}, "dissociation_energy_of_Ti(CF3)Cl3⁻_into_these_in_ωB97M-V_eV": 3.35}, {"ion pair": "e⁻ + Ti(CF3)Cl3 → TiCl3⁻ + CF3⁺ + e⁻", "eV": {"ωB97M-V": 8.62, "PBE0-D3(BJ)": 8.9, "r²SCAN-D4": 9.4, "B2GP-PLYP-D3(BJ)": 9.16}, "agreement": "They agree on its sign, and span 0.78 eV (9% of ωB97M-V's).", "of_which_eV": {"zero-point": -0.01, "spin–orbit": 0.0}}]}, {"parts": [{"species": "Ti(CF3)Cl2", "name": "dichloro(trifluoromethyl)titanium", "notes": ["No intact minimum of Ti(CF3)Cl2 was found: in ωB97X-D3(BJ) it relaxed to a form with a broken C–F bond (2.96 Å)."]}, {"species": "Cl", "name": "chlorine atom", "spins": {"Cl": "doublet", "Cl⁺": "triplet", "Cl⁻": "singlet"}, "in_ωB97M-V_eV": {"adiabatic ionisation energy": 12.99, "adiabatic electron affinity": 3.59}}]}], "notes": ["Some or all of the channels that give an ion of Ti(CF3)Cl2 are missing here, and they may need much less than those given."]}, "structures": [{"species": "Ti(CF3)Cl3", "spin": "singlet", "in_ωB97X-D3(BJ)": {"parts": [{"part": "Ti", "count": 1, "Hirshfeld_charge_e": 0.43}, {"part": "CF3", "count": 1, "distances_Å": {"Ti–C": 2.119}, "Hirshfeld_charge_e": -0.14}, {"part": "Cl", "count": 3, "distances_Å": {"Ti–Cl": 2.154}, "Hirshfeld_charge_e": -0.1}], "angles_degrees": {"C–Ti–Cl": [104], "Cl–Ti–Cl": [115]}, "zero_point_energy_eV": 0.485, "harmonic_wavenumbers_cm⁻¹": "50 74 75 99 116 117 138 143 306 427 505 506 543 544 733 1132 1133 1174", "atoms_Å": "Ti 0.000 0.000 0.000; F -2.310 -0.202 1.719; C -1.314 0.682 1.516; F -0.669 0.851 2.686; F -1.873 1.861 1.181; Cl 1.484 1.556 -0.125; Cl 0.731 -1.876 0.766; Cl -1.270 -0.173 -1.731"}}, {"species": "Ti(CF3)Cl3⁺", "spin": "doublet", "⟨S²⟩_in_ωB97M-V": 0.76, "starts_relaxed": {"by the learned potential": 20, "by DFT": 8}, "in_ωB97X-D3(BJ)": {"parts": [{"part": "Ti", "count": 1, "Hirshfeld_charge_e": 0.54, "Hirshfeld_spin": 0.01}, {"part": "CF3", "count": 1, "distances_Å": {"Ti–C": 2.259}, "Hirshfeld_charge_e": 0.24, "Hirshfeld_spin": 0.0}, {"part": "Cl", "count": 1, "distances_Å": {"Ti–Cl": 2.126}, "Hirshfeld_charge_e": 0.01, "Hirshfeld_spin": 0.0}, {"part": "Cl", "count": 1, "distances_Å": {"Ti–Cl": 2.309}, "Hirshfeld_charge_e": 0.09, "Hirshfeld_spin": 0.48}, {"part": "Cl", "count": 1, "distances_Å": {"Ti–Cl": 2.296}, "Hirshfeld_charge_e": 0.12, "Hirshfeld_spin": 0.51}], "angles_degrees": {"C–Ti–Cl": [82, 87, 149], "Cl–Ti–Cl": [67, 107, 127]}, "zero_point_energy_eV": 0.469, "harmonic_wavenumbers_cm⁻¹": "27 40 84 99 111 141 163 214 238 254 343 414 506 554 709 841 1408 1412", "atoms_Å": "Ti 0.000 0.000 0.000; F -0.970 0.243 2.976; C 0.000 -0.123 2.256; F 0.973 -0.501 2.968; F -1.630 0.504 -0.036; Cl 1.360 1.621 0.204; Cl 0.491 -2.247 0.195; Cl 0.453 -1.000 -2.016"}}, {"species": "Ti(CF3)Cl3⁻", "spin": "doublet", "⟨S²⟩_in_ωB97M-V": 0.75, "starts_relaxed": {"by the learned potential": 20, "by DFT": 8}, "in_ωB97X-D3(BJ)": {"parts": [{"part": "Ti", "count": 1, "Hirshfeld_charge_e": 0.28, "Hirshfeld_spin": 0.9}, {"part": "CF3", "count": 1, "distances_Å": {"Ti–C": 2.177}, "Hirshfeld_charge_e": -0.39, "Hirshfeld_spin": 0.02}, {"part": "Cl", "count": 1, "distances_Å": {"Ti–Cl": 2.263}, "Hirshfeld_charge_e": -0.28, "Hirshfeld_spin": 0.01}, {"part": "Cl", "count": 2, "distances_Å": {"Ti–Cl": 2.281}, "Hirshfeld_charge_e": -0.31, "Hirshfeld_spin": 0.03}], "angles_degrees": {"C–Ti–Cl": [101, 106], "Cl–Ti–Cl": [108, 117]}, "zero_point_energy_eV": 0.439, "harmonic_wavenumbers_cm⁻¹": "35 43 66 80 95 105 141 151 279 356 401 444 496 501 698 1007 1011 1171", "atoms_Å": "Ti 0.000 0.000 0.000; F -2.358 -0.142 1.771; C -1.335 0.751 1.547; F -0.767 0.944 2.783; F -1.967 1.939 1.272; Cl 1.538 1.657 -0.095; Cl 0.734 -2.035 0.723; Cl -1.298 -0.315 -1.849"}}], "run_times": ["ωB97X-D3(BJ) relaxations of a neutral species, with its vibrations, and its single points in four functionals and with spin–orbit coupling, and its ions at that structure, its Hartree–Fock orbitals and its dipole in small fields, in PySCF (8 atoms): 878 s on 8 vCPUs (AMD EPYC).", "search over the ions' shapes, conformers and spins, with the learned potential OrbMol-v2, 3 runs (4 to 8 atoms): 17 to 26 s each on 4 vCPUs (AMD EPYC).", "ωB97X-D3(BJ) relaxations of a cation, with its vibrations, and its single points in four functionals and with spin–orbit coupling, in PySCF (8 atoms): 2,294 s on 8 vCPUs (Intel Xeon).", "ωB97X-D3(BJ) relaxations of an anion, with its vibrations, and its single points in four functionals and with spin–orbit coupling, in PySCF (8 atoms): 2,081 s on 8 vCPUs (Intel Xeon).", "ωB97X-D3(BJ) relaxations of a cation, with its vibrations, and its single points in four functionals and with spin–orbit coupling, in PySCF, 4 runs (1 to 8 atoms): 14 to 730 s each on 4 vCPUs (AMD EPYC).", "ωB97X-D3(BJ) relaxations of a neutral species, with its vibrations, and its single points in four functionals and with spin–orbit coupling, and its ions at that structure, its Hartree–Fock orbitals and its dipole in small fields, in PySCF, 3 runs (1 to 4 atoms): 20 to 705 s each on 4 vCPUs (AMD EPYC).", "ωB97X-D3(BJ) relaxations of an anion, with its vibrations, and its single points in four functionals and with spin–orbit coupling, in PySCF, 3 runs (1 to 4 atoms): 13 to 838 s each on 4 vCPUs (AMD EPYC).", "search over shapes, conformers and spins, with the learned potential OrbMol-v2 (7 atoms): 25 s on 4 vCPUs (AMD EPYC).", "ωB97X-D3(BJ) relaxations of a neutral species, in PySCF (7 atoms): 741 s on 8 vCPUs (Intel Xeon)."]}